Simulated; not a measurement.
{"formula": "CaMn4Sn6", "space_group": "I-42m", "property": "electric field gradients and quadrupole couplings", "method": {"name": "r²SCAN", "program": "dft", "known_error": "In our tests on 74 crystals, none a known magnet or with a U, 83 quadrupole couplings lay typically 10% from the measured ones, but small ones can be far off, and in four salts with nearly degenerate d orbitals Fe's Mössbauer splittings were mostly 1.6 to 3 times too large."}, "notes": ["The gradients are for atoms at rest. Vzz is the tensor's principal value of largest size. A coupling is the size of eQVzz/h, for the isotope's tabulated quadrupole moment Q (Stone, IAEA, INDC(NDS)-0833, 2021). A site's number counts its element's sites in the structure's order.", "Spin–orbit coupling is left out, which can move the gradients at and beside Sn. In our tests it moved some heavy elements' by next to nothing, and Bi's in Bi₂Se₃ by over half.", "The remaining notes are on the crystal's structure and ground state.", "r²SCAN puts grey tin, the reference for Sn, about 0.1 eV per atom too far below white tin, the metal (against the real difference in Mehl et al., arXiv:2010.07168). So a metal's formation energy can be about 0.1 eV too high for each Sn atom, as our fit to measured intermetallics also finds, with a wide scatter. That changes its energy above the hull only where elemental Sn is a competing phase.", "r²SCAN can give a metal moments that are too large, or that the real one lacks, and can choose the wrong order.", "r²SCAN's large moments on Mn made several metals' volumes over 5% too large in our tests."], "caution": "Some of these results are doubtful; see the notes after them.", "structure": {"cell": {"a": 7.031, "c": 9.893}, "sites": [["Ca", "2a", 0, 0, 0], ["Mn", "8i", 0.1486, 0.1486, 0.4202], ["Sn", "4c", 0, 0.5, 0], ["Sn", "8i", 0.2, 0.2, 0.704]], "relaxed_in": "r²SCAN", "starting_structure": "a calculated one from the Open Quantum Materials Database"}, "values": {"sites": {"Ca": {"Vzz_1e21_V_per_m2": 1.63, "asymmetry": 0.43, "isotope": "43Ca", "quadrupole_coupling_size_MHz": 1.61, "highest_NQR_line_MHz": 0.338}, "Mn": {"Vzz_1e21_V_per_m2": -5.11, "asymmetry": 0.94, "Vzz_axis": "towards a neighbouring Sn", "isotope": "55Mn", "quadrupole_coupling_size_MHz": 40.8, "highest_NQR_line_MHz": 10.9}, "Sn1": {"Vzz_1e21_V_per_m2": 16.1, "asymmetry": 0.37}, "Sn2": {"Vzz_1e21_V_per_m2": -27.1, "asymmetry": 0.29}}}, "ground_state": {"method": "r²SCAN", "program": "dft", "energy_above_hull_meV_per_atom": 107, "magnetic_order": "antiferromagnetic"}, "notes_on_the_results": {"notes": ["By Löwdin's projections, Mn's d orbitals hold 5.78 electrons, and dxy + dx²−y² − (dxz + dyz)/2 − dz² is −0.15, with z along the axis of Vzz. These counts move charge from anions to cations, so they compare only between sites with like neighbours, and to about 0.03 electron. A positive imbalance makes Vzz more positive, but uneven p orbitals, which aren't counted, often outweigh it.", "At Ca, Sn1 and Sn2, a coarser mesh of k-points may change the gradient by up to a quarter, or by 0.04 × 10²¹ V/m² where it is small.", "The gradients are those of the magnetic state, whose order, uneven filling of the orbitals or slight distortion can give a site a gradient or an asymmetry that the structure's symmetry forbids. Where it makes a site's atoms differ, the largest is given. Vzz runs from −5.11 to −4.35 at Mn and from −27.1 to −22.6 at Sn2. An NQR line leaves out the hyperfine field of that order, which would split it.", "Where the asymmetry is near 1, Vzz's sign and axis say little.", "The remaining notes are on the crystal's structure and ground state.", "In its magnetic order, a distortion shifts atoms by up to 0.06 Å, which is averaged out in the structure that is given."]}, "run_times": {"this_property": ["r²SCAN single point with electric field gradients, 2 runs (22 atoms, spin-polarised): 97 s (192 k-points) and 3.1 min (392 k-points) on 16 vCPUs (AMD EPYC).", "r²SCAN single point (22 atoms, 192 k-points, spin-polarised): 5.6 min on 16 vCPUs (Intel Xeon).", "Together these used 2.8 vCPU-hours."]}}